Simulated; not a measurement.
{"material": "TaRhP", "space_group": "Pnma (62)", "method": "Plane-wave PAW DFT in our DFT code, on a perfect, fully ordered crystal, which may really be disordered, or stable only at another pressure or temperature. The main method, r²SCAN, relaxed it at 0 K within its space group, and searched its primitive cell for a lower electronic or magnetic state. Its Fermi surface is in r²SCAN, PBEsol, LAK (the meta-GGA of Lebeda, Aschebrock and Kümmel), HSE06 and r²SCAN with spin–orbit coupling, all from that structure and any moments, with no further search. Spin–orbit coupling is left out unless it's named. The interpolated bands were cut into sheets at a row of energies, for a thermal mean at 295 K, and Chambers's formula was summed over the electrons' semiclassical orbits on them, without magnetic breakdown. Except in any section on phonons, the scattering isn't calculated. Every state is assumed to have either the same mean free path λ or the same relaxation time, whose size then cancels from the weak-field Hall coefficient. In r²SCAN, PBEsol, HSE06 and r²SCAN with spin–orbit coupling the sheets are the program's coarser ones, since the run with the usual ones failed. The Hall tensors for assumed scattering in r²SCAN, PBEsol, HSE06 and r²SCAN with spin–orbit coupling, at 295 K, and any bands' parts of them, come instead from further runs, in which our own code summed the weak-field limit of Chambers's formula over the sheets' triangles, with no orbits. Those sheets were cut at the usual accuracy, though in PBEsol, HSE06 and r²SCAN with spin–orbit coupling without the program's optional refinement.", "definitions": "The Hall tensor R is that of E = (R B) × J, and is negative for electrons. Its mean is a third of its trace. The Hall density is 1/|eR|, from that mean, and counts the carriers only for a single round pocket. ρλ is the resistivity times an equal path, and its mean is that of the mean conductivity. The Hall mobility is the size of the mean R over the mean resistivity, so in an anisotropic metal it mixes directions. It's left out where the anisotropy is extreme, or puts it above the mobility for every choice of axes. The ballistic conductance is per area of the named plane. x lies along a, y in the plane of a and b, and z at right angles to both.", "tests": "Our tests, as shares of a Hall tensor's largest component (or of 0.5e-10 m³/C, if that is more), for assumed scattering: in the main method, finer meshes and sheets moved about 4,000 metals' tensors at 0 K by a median 0.3%, about one in 100 by over 10%, and the worst by 56%. Our own sum over the triangles stands in for the orbits where the usual sheets failed, where ρλ differs over tenfold between directions, or where the tensors at 0 and 295 K lie very far apart. In PBEsol, VASP with BoltzTraP2 repeated 131 cells of up to 8 atoms within a median 2.5% for equal paths and 5% for equal times, though a tenth were over about 20% off, and the worst 73%. The finer settings moved the mean transverse magnetoresistance at 100 T nm by a median 0.3% of itself and up to 20%, where it's over 0.001%. HSE06's k-mesh is twice as coarse as the others', and neither it nor the phonons' meshes were tested.", "lab_check": "Our Hall coefficients missed their lab check, which was fixed beforehand for equal paths. In 15 nonmagnetic compounds at room temperature, two of them silicides and none an aluminide, the main method's differed from the measured ones by a median 59%, with one sign wrong, and 5 of 14 elements' signs were wrong too. For equal times the compounds' differed by 57%, with no sign wrong. With the phonons' own scattering they differed by 39%, with no sign wrong, in the 14 that gave a value. Most of the measurements are of films or were read off figures, and three doubtful ones were left out. Other studies of three of our worst misses, which we looked for only afterwards, differ from those used by up to tenfold and lie nearer to ours, so these figures may overstate our errors up to twofold.", "series": ["Crystals in Pnma with 4 P, 4 Rh and 4 X in the primitive cell: Hall coefficients", "Crystals in Pnma with 4 P, 4 Ta and 4 X in the primitive cell: Hall coefficients", "Crystals in Pnma with 4 Rh, 4 Ta and 4 X in the primitive cell: Hall coefficients"], "doubts": ["Some of these results are doubtful; see the notes after them."], "with_the_phonons'_scattering": "Its phonons weren't calculated, so its stability is unchecked too.", "Hall_coefficient_at_295_K_for_assumed_scattering_1e-10_m3_C": {"r²SCAN": {"equal_mean_free_paths": {"field along a": -0.209, "field along b": -5.44, "field along c": -3.43, "mean": -3.03}, "equal_relaxation_times": {"field along a": -0.736, "field along b": -3.72, "field along c": -0.48, "mean": -1.65}}, "PBEsol": {"equal_mean_free_paths": {"field along a": -0.517, "field along b": -5.39, "field along c": -2.98, "mean": -2.96}, "equal_relaxation_times": {"field along a": -0.981, "field along b": -4.03, "field along c": -0.247, "mean": -1.75}}, "LAK": {"equal_mean_free_paths": {"field along a": -0.22, "field along b": -5.25, "field along c": -3.82, "mean": -3.1}, "equal_relaxation_times": {"field along a": -0.734, "field along b": -3.54, "field along c": -0.829, "mean": -1.7}}, "HSE06": {"equal_mean_free_paths": {"field along a": -0.215, "field along b": -6.08, "field along c": -3.98, "mean": -3.43}, "equal_relaxation_times": {"field along a": -0.604, "field along b": -3.7, "field along c": -0.51, "mean": -1.61}}, "r²SCAN with spin–orbit coupling": {"equal_mean_free_paths": {"field along a": 0.308, "field along b": -6.01, "field along c": -3.9, "mean": -3.2}, "equal_relaxation_times": {"field along a": 0.014, "field along b": -3.63, "field along c": -0.329, "mean": -1.31}}}, "its_mean_for_equal_paths": {"sign": "All 5 methods with a value have it negative, though they share that assumption.", "range_across_methods_1e-10_m3_C": 0.47, "as_percent_of_their_mean_size": 15.0}, "from_that_mean": {"r²SCAN": {"sign": "as of electrons", "Hall_density_1e22_per_cm3": 2.06, "Hall_density_per_atom": 0.29, "Hall_mobility_for_each_nm_of_path_cm2_V_s": 1.93}, "PBEsol": {"sign": "as of electrons", "Hall_density_1e22_per_cm3": 2.11, "Hall_density_per_atom": 0.296, "Hall_mobility_for_each_nm_of_path_cm2_V_s": 1.92}, "LAK": {"sign": "as of electrons", "Hall_density_1e22_per_cm3": 2.01, "Hall_density_per_atom": 0.283, "Hall_mobility_for_each_nm_of_path_cm2_V_s": 1.96}, "HSE06": {"sign": "as of electrons", "Hall_density_1e22_per_cm3": 1.82, "Hall_density_per_atom": 0.256, "Hall_mobility_for_each_nm_of_path_cm2_V_s": 2.07}, "r²SCAN with spin–orbit coupling": {"sign": "as of electrons", "Hall_density_1e22_per_cm3": 1.95, "Hall_density_per_atom": 0.274, "Hall_mobility_for_each_nm_of_path_cm2_V_s": 1.9}}, "by_band_in_r²SCAN_for_equal_paths": {"about": "The bands near the Fermi level, upwards in energy, but for those with next to no part. Two that a screw axis sticks together on a face of the zone count as one.", "bands": [{"percent_of_the_conductivity": 40.4, "part_of_the_mean_Hall_coefficient_1e-10_m3_C": 3.0}, {"percent_of_the_conductivity": 59.6, "part_of_the_mean_Hall_coefficient_1e-10_m3_C": -6.02}]}, "magnetoresistance": {"about": "The rise of the resistivity in a field, in % and to no finer than 0.001, for equal paths. It depends only on the field times the path. A mean is over fields and currents along x, y and z. These values have no lab check.", "transverse_mean": {"r²SCAN": {"100 T nm": 2.2, "1000 T nm": 57.0}, "PBEsol": {"100 T nm": 2.2, "1000 T nm": 58.0}, "LAK": {"100 T nm": 2.2, "1000 T nm": 57.0}, "HSE06": {"100 T nm": 2.2, "1000 T nm": 58.0}, "r²SCAN with spin–orbit coupling": {"100 T nm": 3.2, "1000 T nm": 71.0}}, "longitudinal_mean": {"r²SCAN": {"100 T nm": 1.7, "1000 T nm": 37.0}, "PBEsol": {"100 T nm": 1.7, "1000 T nm": 36.0}, "LAK": {"100 T nm": 1.7, "1000 T nm": 38.0}, "HSE06": {"100 T nm": 1.8, "1000 T nm": 38.0}, "r²SCAN with spin–orbit coupling": {"100 T nm": 1.5, "1000 T nm": 29.0}}, "in_r²SCAN_at_100_T_nm": {"field along x": {"current along x": 2.1, "current along y": 2.8, "current along z": 1.9}, "field along y": {"current along x": 2.7, "current along y": 1.9, "current along z": 1.7}, "field along z": {"current along x": 2.0, "current along y": 2.1, "current along z": 1.1}}}, "Fermi_surface": {"r²SCAN": {"rho_lambda_1e-16_ohm_m2": {"along a": 16.8, "along b": 15.5, "along c": 14.8, "mean": 15.7}, "mean_speed_1e5_m_s": 3.27, "ballistic_conductance_1e15_S_m2": {"(001)": 0.493, "(100)": 0.471, "(010)": 0.483, "(110)": 0.472, "(101)": 0.473, "(011)": 0.489, "(111)": 0.478}}, "PBEsol": {"rho_lambda_1e-16_ohm_m2": {"along a": 16.4, "along b": 15.0, "along c": 14.9, "mean": 15.4}, "mean_speed_1e5_m_s": 3.06, "ballistic_conductance_1e15_S_m2": {"(001)": 0.495, "(100)": 0.481, "(010)": 0.495, "(110)": 0.487, "(101)": 0.479, "(011)": 0.499, "(111)": 0.488}}, "LAK": {"rho_lambda_1e-16_ohm_m2": {"along a": 16.9, "along b": 16.0, "along c": 14.7, "mean": 15.8}, "mean_speed_1e5_m_s": 3.38, "ballistic_conductance_1e15_S_m2": {"(001)": 0.494, "(100)": 0.469, "(010)": 0.472, "(110)": 0.462, "(101)": 0.471, "(011)": 0.481, "(111)": 0.47}}, "HSE06": {"rho_lambda_1e-16_ohm_m2": {"along a": 17.3, "along b": 15.9, "along c": 16.5, "mean": 16.6}, "mean_speed_1e5_m_s": 4.0, "ballistic_conductance_1e15_S_m2": {"(001)": 0.449, "(100)": 0.454, "(010)": 0.466, "(110)": 0.453, "(101)": 0.447, "(011)": 0.468, "(111)": 0.455}}, "r²SCAN with spin–orbit coupling": {"rho_lambda_1e-16_ohm_m2": {"along a": 18.1, "along b": 16.9, "along c": 15.7, "mean": 16.8}, "mean_speed_1e5_m_s": 3.06, "ballistic_conductance_1e15_S_m2": {"(001)": 0.46, "(100)": 0.437, "(010)": 0.444, "(110)": 0.437, "(101)": 0.443, "(011)": 0.454, "(111)": 0.444}}}, "at_0_K": {"Hall_coefficient_1e-10_m3_C": {"r²SCAN": {"equal_mean_free_paths": {"field along a": -0.113, "field along b": -5.4, "field along c": -4.14, "mean": -3.22}, "equal_relaxation_times": {"field along a": -1.14, "field along b": -4.24, "field along c": -1.29, "mean": -2.22}}}, "largest_change_of_a_component_with_finer_meshes_and_sheets_in_r²SCAN": {"equal_mean_free_paths": {"1e-10_m3_C": 0.012, "percent_of_the_largest_component": 0.2}, "equal_relaxation_times": {"1e-10_m3_C": 0.01, "percent_of_the_largest_component": 0.2}}}, "copper_calculated_likewise": {"Hall_coefficient_at_295_K_1e-10_m3_C": {"with_the_phonons'_scattering": {"r²SCAN": -0.399, "PBEsol": -0.389, "RPBE": -0.477}, "equal_mean_free_paths": {"r²SCAN": -0.357, "PBEsol": -0.358, "LAK": -0.35, "HSE06": -0.375}, "equal_relaxation_times": {"r²SCAN": -0.452, "PBEsol": -0.453, "LAK": -0.444, "HSE06": -0.472}}, "transverse_magnetoresistance_at_100_T_nm_percent": {"r²SCAN": 0.027, "PBEsol": 0.027, "LAK": 0.027, "HSE06": 0.028}}, "structure_in_r²SCAN": {"conventional_cell": {"lengths_A": [6.3096, 3.7352, 7.1638], "angles_deg": [90.0, 90.0, 90.0]}, "primitive_vectors_A": [[6.3096, 0.0, 0.0], [0.0, 3.7352, 0.0], [0.0, 0.0, 7.1638]], "fractional_sites": [["Ta", 0.0302, 0.25, 0.1654], ["Ta", 0.4698, 0.75, 0.6654], ["Ta", 0.9698, 0.75, 0.8346], ["Ta", 0.5302, 0.25, 0.3346], ["Rh", 0.149, 0.25, 0.5635], ["Rh", 0.351, 0.75, 0.0635], ["Rh", 0.851, 0.75, 0.4365], ["Rh", 0.649, 0.25, 0.9365], ["P", 0.2648, 0.25, 0.8732], ["P", 0.2352, 0.75, 0.3732], ["P", 0.7352, 0.75, 0.1268], ["P", 0.7648, 0.25, 0.6268]]}, "notes_on_the_results": {"doubts": ["In HSE06 the program warned of a possible lower state, with a gap or unpaired spins, though true metals can get that warning too. None was searched for."]}, "run_times": ["r²SCAN relaxation of the crystal, with a search for lower electronic states, in our DFT code (12 atoms): 153 s on 32 vCPUs (AMD EPYC).", "r²SCAN Fermi sheets at 295 K, with their orbits in a magnetic field, in our DFT code, in which at least one calculation stopped for want of memory: 139 s on 16 vCPUs (Intel Xeon).", "r²SCAN Fermi sheets at 295 K, with their orbits in a magnetic field, in our DFT code (12 atoms): 72 s on 16 vCPUs (AMD EPYC).", "r²SCAN Fermi sheets at 0 K, with their orbits in a magnetic field, in our DFT code, 2 runs (12 atoms): 52 to 127 s each on 16 vCPUs (AMD EPYC, AMD EPYC 9755).", "PBEsol Fermi sheets at 295 K, with their orbits in a magnetic field, in our DFT code, in which at least one calculation stopped for want of memory: 190 s on 16 vCPUs (AMD EPYC 9755).", "PBEsol Fermi sheets at 295 K, with their orbits in a magnetic field, in our DFT code (12 atoms): 88 s on 16 vCPUs (Intel Xeon).", "LAK Fermi sheets at 295 K, with their orbits in a magnetic field, in our DFT code (12 atoms): 594 s on 16 vCPUs (Intel Xeon).", "HSE06 Fermi sheets at 295 K, with their orbits in a magnetic field, in our DFT code, in which at least one calculation stopped for want of memory: 232 s on 16 vCPUs (Intel Xeon).", "HSE06 Fermi sheets at 295 K, with their orbits in a magnetic field, in our DFT code (12 atoms): 115 s on 16 vCPUs (AMD EPYC 9755).", "r²SCAN with spin–orbit coupling Fermi sheets at 295 K, with their orbits in a magnetic field, in our DFT code, in which at least one calculation stopped for want of memory: 393 s on 16 vCPUs (Intel Xeon).", "r²SCAN with spin–orbit coupling Fermi sheets at 295 K, with their orbits in a magnetic field, in our DFT code (12 atoms): 136 s on 16 vCPUs (Intel Xeon).", "r²SCAN Fermi sheets at 295 K, for the sum over their triangles, in our DFT code, 2 runs (12 atoms): 32 to 259 s each on 16 vCPUs (AMD EPYC, Intel Xeon).", "PBEsol Fermi sheets at 295 K, for the sum over their triangles, in our DFT code (12 atoms): 62 s on 16 vCPUs (Intel Xeon).", "HSE06 Fermi sheets at 295 K, for the sum over their triangles, in our DFT code (12 atoms): 153 s on 16 vCPUs (Intel Xeon).", "r²SCAN with spin–orbit coupling Fermi sheets at 295 K, for the sum over their triangles, in our DFT code (12 atoms): 139 s on 16 vCPUs (AMD EPYC)."]}